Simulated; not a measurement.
{"material": "amorphous Hf₃₅Y₃₄Zr₃₁ oxynitride with 34% N", "family": "amorphous high-κ oxides", "design": {"base": "Hf", "second": "Zr", "second_percent": 31, "third": "Y", "third_percent": 34, "fourth": null, "fourth_percent": 0, "nitrogen": 34}, "nominal_atomic_percent": {"Hf": 13.65, "N": 20.74, "O": 40.26, "Y": 13.26, "Zr": 12.09}, "method": "One cell of this glass, which learned potentials quenched from the melt and DFT then relaxed. One cell's values scatter about the glass's. Springs kept the hot anions from pairing. So fast a quench leaves more disorder than a real glass has, and the composition may really crystallise or unmix. VASP then calculated the cells in r²SCAN+rVV10 at one k-point, without spin. A cell counts as relaxed if no force is over 0.15 eV/Å. A learned potential proposes how the ions follow a strain or a field, and directions in which it slides are pinned. That can leave one cell's modulus a fifth too high. The moduli are Voigt's averages, an upper bound. Neighbours are counted within 1.32 times the cation's usual distance to its three nearest anions, and their means are over the cations. The mean bond length averages each kind of bond's median. The formation energy is from the elements' crystals and molecules, whose runs had their own cutoff and k-meshes, with no correction. The electrons' responses are plain r²SCAN's. The spectrum is of independent electrons on a finer mesh, with the empty bands raised by HSE06's shift. Tauc's line is fitted where α is 30,000 to 200,000 per cm, and no gap is given where it ends well below the cells' lowest transitions. The index is at 633 nm, from ε∞ in a finite field, with that spectrum's dispersion.", "check_against_measurements": {"summary": "Against measurements on dense films and bulk glasses of oxides and oxynitrides, this method's mean error, and its root-mean-square error in a change, were: density 1% low and 5% (45 cases); Young's modulus 18% low and 21% (29 cases); index 1% high and 3% (34 cases); dielectric constant κ 3% low and 37% (76 cases); Tauc gap 13% low and 23% (31 cases, and 1 with no value). Over amorphous materials of all sorts, they were 1% high and 2% for 50 bond lengths, and 1% high and 13% for 53 coordination numbers. No formation energy or thermal conductivity was compared.", "properties": {"density": {"bar": "met", "least_change_taken_as_resolved": "12%"}, "Young's modulus": {"bar": "missed, with an error in a change of 21% (23% among films), against a bar of 11% and 64% for predicting no change", "least_change_taken_as_resolved": "26%"}, "refractive index": {"bar": "missed, with an error in a change of 4.1% among films, against a bar of 3.5% and 19% for predicting no change", "least_change_taken_as_resolved": "7%"}, "dielectric constant κ": {"bar": "missed, with an error in a change of 37% (45% among films), against a bar of 15% and 90% for predicting no change", "least_change_taken_as_resolved": "57%"}, "Tauc gap": {"bar": "missed, with an error in a change of 23%, against a bar of 9% and 39% for predicting no change", "least_change_taken_as_resolved": "26%"}, "mean bond length": {"bar": "missed, with an error in a change of 2.7% among films, against a bar of 2% and 22% for predicting no change", "least_change_taken_as_resolved": "4%"}, "mean coordination number": {"bar": "missed, with an error in a change of 13% (15% among films), against a bar of 10% and 69% for predicting no change", "least_change_taken_as_resolved": "17%"}}}, "known_limit": "In the comparison with measurements, five of nine films with much La or Zr had a calculated κ of 1.6 to 1.8 times the measured one, though two of LaLuO₃ had a third too little. So a rise in κ that comes from adding either may not be real.", "atoms_in_the_cell": {"Hf": 14, "N": 21, "O": 40, "Y": 13, "Zr": 12}, "density_g_per_cm3": 6.703, "youngs_modulus_gpa": 119.013, "mean_coordination": 5.744, "mean_bond_length_angstrom": 2.192, "formation_energy_ev_per_atom": -2.972, "bulk_modulus_gpa": 121.629, "shear_modulus_gpa": 44.51, "failures": [], "structure_from_the_learned_potential": {"cubic_cell_side_angstrom": 11.221, "positions_angstrom": {"Hf": [[6.411, 3.9, 2.737], [0.659, 2.336, 6.016], [4.044, 0.572, 10.823], [5.76, 8.006, 5.703], [5.087, 9.514, 2.926], [9.357, 9.387, 1.297], [6.664, 4.619, 6.464], [1.073, 8.502, 7.022], [9.85, 8.705, 9.642], [1.772, 6.311, 10.661], [6.732, 3.513, 9.954], [10.04, 1.359, 2.846], [1.14, 0.268, 8.564], [0.896, 1.473, 0.356]], "N": [[5.283, 6.11, 6.487], [11.146, 2.674, 4.084], [8.578, 5.172, 6.336], [9.738, 8.442, 3.053], [2.632, 7.42, 7.826], [0.455, 0.167, 2.233], [5.226, 10.674, 0.78], [8.277, 7.638, 0.622], [8.646, 0.547, 4.356], [8.763, 3.979, 9.825], [7.908, 0.42, 7.903], [2.259, 2.361, 10.356], [9.809, 2.666, 6.443], [6.144, 10.079, 4.624], [8.083, 9.911, 10.017], [4.315, 7.957, 4.235], [10.932, 8.836, 0.088], [8.456, 2.913, 2.677], [3.255, 5.143, 10.086], [10.865, 2.763, 1.191], [9.465, 6.857, 8.89]], "O": [[10.245, 5.508, 3.667], [2.107, 1.108, 5.105], [9.127, 0.243, 1.184], [4.808, 9.302, 7.052], [2.328, 10.218, 7.504], [9.501, 5.35, 0.972], [1.596, 9.048, 5.216], [0.573, 5.1, 9.515], [4.884, 7.879, 1.622], [6.849, 3.409, 4.896], [10.896, 0.777, 9.963], [11.151, 9.564, 8.401], [7.671, 1.792, 10.863], [2.009, 5.47, 1.226], [2.687, 8.1, 10.585], [6.73, 4.027, 0.748], [5.695, 1.929, 2.83], [5.329, 8.377, 9.455], [3.533, 10.69, 3.349], [1.974, 7.979, 2.355], [4.763, 1.013, 6.145], [11.194, 7.089, 6.161], [7.282, 9.726, 2.192], [1.007, 4.184, 6.904], [7.226, 8.428, 7.352], [6.51, 5.587, 9.77], [2.065, 5.792, 4.091], [3.624, 4.164, 7.593], [2.071, 1.875, 7.756], [4.585, 4.858, 2.455], [2.646, 0.438, 1.056], [4.991, 2.379, 10.458], [2.374, 10.626, 10.022], [7.606, 7.71, 4.806], [9.36, 9.632, 5.937], [2.293, 2.775, 2.169], [4.782, 11.121, 8.99], [6.247, 3.328, 7.975], [0.054, 0.5, 6.853], [7.341, 5.557, 3.297]], "Y": [[0.711, 4.294, 2.669], [0.511, 7.611, 3.977], [4.697, 6.212, 8.728], [8.999, 7.404, 6.547], [1.708, 9.533, 0.891], [3.454, 10.441, 5.571], [6.953, 0.701, 1.483], [6.296, 8.71, 0.18], [2.798, 5.706, 6.174], [6.35, 1.176, 4.762], [3.589, 3.808, 0.68], [4.415, 2.004, 7.903], [10.067, 4.53, 7.959]], "Zr": [[9.32, 0.495, 6.346], [2.041, 3.82, 8.886], [3.476, 9.141, 8.9], [3.565, 6.726, 2.767], [9.046, 3.403, 0.729], [2.13, 0.981, 3.102], [9.193, 3.776, 4.713], [8.808, 6.568, 2.526], [8.422, 6.05, 10.43], [8.808, 0.575, 9.767], [6.561, 9.989, 8.257], [8.202, 9.617, 4.228]]}}, "structure_relaxed_by_dft": {"cubic_cell_side_angstrom": 11.208, "positions_angstrom": {"Hf": [[6.385, 3.852, 2.779], [0.64, 2.343, 6.0], [4.031, 0.575, 10.801], [5.778, 8.004, 5.668], [5.1, 9.5, 2.898], [9.284, 9.338, 1.24], [6.637, 4.598, 6.443], [1.09, 8.514, 6.965], [9.875, 8.734, 9.547], [1.774, 6.298, 10.666], [6.718, 3.557, 9.99], [10.02, 1.35, 2.846], [1.157, 0.271, 8.53], [0.887, 1.468, 0.365]], "N": [[5.271, 6.108, 6.45], [11.081, 2.715, 4.08], [8.547, 5.161, 6.345], [9.729, 8.469, 3.029], [2.641, 7.418, 7.783], [0.454, 0.179, 2.204], [5.202, 10.635, 0.751], [8.153, 7.563, 0.774], [8.628, 0.537, 4.359], [8.755, 4.024, 9.862], [7.906, 0.387, 7.928], [2.279, 2.355, 10.358], [9.777, 2.665, 6.427], [6.152, 10.039, 4.619], [8.099, 9.851, 10.067], [4.313, 7.962, 4.21], [10.877, 8.78, 0.047], [8.41, 2.845, 2.683], [3.265, 5.131, 10.077], [10.844, 2.759, 1.206], [9.434, 6.882, 8.873]], "O": [[10.249, 5.545, 3.697], [2.076, 1.096, 5.081], [9.104, 0.219, 1.164], [4.817, 9.285, 7.024], [2.341, 10.212, 7.465], [9.509, 5.374, 1.072], [1.621, 9.051, 5.16], [0.578, 5.097, 9.539], [4.845, 7.858, 1.6], [6.758, 3.325, 4.938], [10.898, 0.76, 9.95], [11.194, 9.573, 8.35], [7.662, 1.816, 10.834], [2.03, 5.457, 1.234], [2.682, 8.08, 10.546], [6.719, 4.045, 0.799], [5.659, 1.911, 2.804], [5.328, 8.371, 9.409], [3.586, 10.72, 3.346], [1.958, 7.973, 2.3], [4.757, 1.01, 6.15], [11.193, 7.097, 6.128], [7.252, 9.745, 2.172], [0.977, 4.169, 6.933], [7.24, 8.448, 7.266], [6.523, 5.636, 9.825], [2.055, 5.802, 4.079], [3.621, 4.181, 7.584], [2.09, 1.883, 7.74], [4.6, 4.867, 2.488], [2.641, 0.422, 1.039], [5.022, 2.367, 10.497], [2.371, 10.605, 9.992], [7.623, 7.658, 4.685], [9.377, 9.611, 5.923], [2.299, 2.775, 2.174], [4.773, 11.115, 8.961], [6.214, 3.395, 8.013], [0.051, 0.515, 6.846], [7.506, 5.31, 3.54]], "Y": [[0.714, 4.301, 2.664], [0.513, 7.62, 3.937], [4.711, 6.181, 8.709], [9.0, 7.376, 6.502], [1.681, 9.516, 0.842], [3.471, 10.427, 5.549], [6.928, 0.712, 1.442], [6.25, 8.661, 0.163], [2.804, 5.714, 6.159], [6.321, 1.139, 4.749], [3.607, 3.8, 0.687], [4.423, 2.017, 7.897], [10.044, 4.521, 7.96]], "Zr": [[9.299, 0.526, 6.354], [2.035, 3.815, 8.875], [3.476, 9.126, 8.865], [3.558, 6.714, 2.757], [9.043, 3.446, 0.763], [2.151, 0.97, 3.084], [9.155, 3.852, 4.637], [8.722, 6.607, 2.643], [8.458, 6.08, 10.473], [8.805, 0.559, 9.807], [6.541, 9.97, 8.245], [8.227, 9.626, 4.212]]}}, "run_times": ["melt and quench on the learned potential PET-MAD-S 1.6 (with VASP's single points, to correct its pressure), 6 runs (100 atoms): 7,759 to 19,771 s each on 4 vCPUs (AMD EPYC).", "r²SCAN+rVV10 relaxation in VASP, 6 runs (100 atoms): 580 to 2,190 s each on 16 vCPUs (AMD EPYC).", "r²SCAN response to a field in VASP, 4 runs (100 atoms): 1,498 to 3,202 s each on 16 vCPUs (AMD EPYC, Intel Xeon).", "r²SCAN+rVV10 force constants in VASP, 4 runs (100 atoms): 747 to 950 s each on 16 vCPUs (AMD EPYC).", "r²SCAN+rVV10 elastic constants in VASP, 6 runs (100 atoms): 849 to 1,878 s each on 16 vCPUs (AMD EPYC, Intel Xeon).", "HSE06 levels in VASP, 4 runs (100 atoms): 264 to 596 s each on 16 vCPUs (AMD EPYC, Intel Xeon).", "r²SCAN optical spectrum in VASP, 4 runs (100 atoms): 714 to 974 s each on 16 vCPUs (AMD EPYC, Intel Xeon)."]}